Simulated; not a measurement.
{"formula": "Ce6WO12", "space_group": "R-3", "property": "band gap", "method": {"name": "HSE06, without phonons or spin–orbit coupling", "program": "dft", "known_error": "In our one test on a magnet of a 4d or 5d metal HSE06's gap was about 2 eV wider than the measured one, and in 44 magnetic insulators of 3d metals it missed by 0.7 eV on average."}, "notes": ["The least direct gap is taken within one spin.", "HSE06's band edges were sought on its k-mesh, at points where the ground state's bands lie at or near their edges, and where its own levels pointed to a narrower gap. So a place that symmetry doesn't fix is usually taken from those bands, and is only rough.", "HSE06 with spin–orbit coupling isn't set up here for magnets.", "Spin–orbit coupling, which is left out, splits a partly filled f shell, and may change this gap markedly.", "Coordinates of k are in the reciprocal axes of the conventional cell.", "The remaining notes are on the crystal's structure and ground state.", "The magnetic orders were compared without spin–orbit coupling, which is strong on W, and can change which is lowest.", "r²SCAN+U can choose the wrong magnetic order, or give one to a crystal that really has none."], "caution": "Some of these results are doubtful; see the notes after them.", "values": {"band_gap_eV": 0.8, "gap_type": "indirect, but nearly direct", "valence_top_at": "zone-boundary point k = (0.5, 0, 0.5)", "conduction_bottom_at": "near k = (0, 0, 0.67)", "least_direct_gap_eV": 0.81, "least_direct_gap_at": "near k = (0, 0, 0.5)", "band_gap_with_spin_orbit_eV": null, "sizes_of_the_largest_moments_within_atomic_spheres_μB": {"Ce": 0.9}}, "structure": {"cell": {"a": 10.179, "c": 9.675}, "sites": [["Ce", "18f", 0.0484, 0.256, 0.6532], ["W", "3a", 0, 0, 0], ["O", "18f", 0.0359, 0.2254, 0.4021], ["O", "18f", 0.0409, 0.1869, 0.8952]], "relaxed_in": "r²SCAN+U (U = 1 eV on Ce and 3 eV on W)", "starting_structure": "a calculated one from the Alexandria database"}, "ground_state": {"method": "r²SCAN+U", "program": "dft", "energy_above_hull_meV_per_atom": 8, "band_gap_eV": 0.0, "band_gap_with_spin_orbit_eV": 0.0, "magnetic_order": "ferromagnetic", "kind_of_order_is_decided_in_this_method": false}, "notes_on_the_results": {"notes": ["Both edges belong to the majority spin.", "HSE06 can hold up moments and open a false gap in a compound of a 4d or 5d metal that is really a metal, as many ruthenates and molybdates are.", "The structure was relaxed as a metal's, since r²SCAN+U leaves it no gap.", "The remaining notes are on the crystal's structure and ground state.", "One compound that might be among its lowest competing phases, Ce₁₆O₂₇ (from the Materials Project, space group P1, with 86 atoms in its primitive cell), went uncalculated, so the energy above the hull may be too low.", "The lowest calculated mixture of competing phases rests on the fitted energy of W, with which that metal's compounds are usually off by 0.1 eV for each of its atoms, and seldom by over 0.3. Alloys and other metal-rich compounds of W are left out in r²SCAN+U, and one of them might lower the mixture.", "The magnetic order is undecided, since the lowest states are too close to rank with confidence.", "The W ions lie on a symmetry axis and, by a rough count from the net moment, may have their d level partly filled. Uniform strains that split it led to no clearly lower state, but no run started from a Jahn–Teller distortion that alternates from ion to ion. So r²SCAN+U could have missed a gap that needs such a distortion, or an order of the orbitals or charges.", "The ground state's Fermi level lies less than 0.1 eV below a gap of about 1.1 eV, with 1 hole between them for every 19 atoms.", "The crystal comes out as a metal with its U, which suits insulators: a U favours moments, and an order of charges or orbitals that would open a gap can be missed."]}, "run_times": {"this_property": ["HSE06 single point with band energies, 3 runs (19 atoms, 54 k-points, spin-polarised): from 9.5 min to 22 min (both of those: bands at 8 k-points) on 16 vCPUs (AMD EPYC), summing to 47 min.", "PBEsol+U single point, 2 runs (19 atoms, 3×3×3 k-mesh, spin-polarised): 15 s to 2.4 min each on 4 vCPUs (AMD EPYC).", "PBEsol+U search for the lowest filling of the orbitals (19 atoms, 3×3×3 k-mesh, spin-polarised, light settings): 4.8 min on 4 vCPUs (AMD EPYC).", "Together these used 13 vCPU-hours."]}}